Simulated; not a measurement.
{"formula": "MoNi5", "space_group": "P-62m", "property": "magnetic ordering temperature, exchange couplings and magnons", "method": {"name": "r²SCAN linear response, with a classical Monte Carlo", "program": "The DFT code and UppASD 6.0.2"}, "notes": ["The spins are turned slightly, with all the electrons free to relax, and the energy is mapped on E = −Σ J e·e over pairs of unit vectors, so a positive J favours parallel spins.", "The Curie–Weiss temperature is much rougher than an ordering temperature, and can have the wrong sign where couplings compete.", "A coupling's neighbours are the number of such pairs that an atom of its first site has, on average.", "An element's sites are numbered as they come in the structure."], "caution": "Some of these results are doubtful; see the notes after them.", "structure": {"cell": {"a": 4.36, "c": 4.076}, "sites": [["Mo", "1a", 0, 0, 0], ["Ni", "2c", "1/3", "2/3", 0], ["Ni", "3g", 0.3435, 0, 0.5]], "relaxed_in": "r²SCAN", "starting_structure": "a calculated one from the Alexandria database"}, "values": {"curie_temperature_K": 26, "mean_field_temperature_K": 33, "curie_weiss_temperature_K": 33, "model_keeps_the_order": true, "magnon_bandwidth_meV": 118, "spin_wave_stiffness_meV_Å2": 206, "exchange_stiffness_pJ_per_m": 0.91, "mean_spins_with_what_they_induce_μB": {"Ni2": 0.25}, "chief_couplings": [{"pair": "Ni2–Ni2", "distance_Å": 2.48, "neighbours": 4, "J_meV": 1.58}, {"pair": "Ni2–Ni2", "distance_Å": 2.59, "neighbours": 2, "J_meV": -0.57}, {"pair": "Ni2–Ni2", "distance_Å": 4.08, "neighbours": 2, "J_meV": 0.24}, {"pair": "Ni2–Ni2", "distance_Å": 4.36, "neighbours": 4, "J_meV": -0.25}, {"pair": "Ni2–Ni2", "distance_Å": 4.36, "neighbours": 2, "J_meV": 0.09}, {"pair": "Ni2–Ni2", "distance_Å": 4.77, "neighbours": 8, "J_meV": 0.21}, {"pair": "Ni2–Ni2", "distance_Å": 4.83, "neighbours": 4, "J_meV": -0.2}, {"pair": "Ni2–Ni2", "distance_Å": 5.07, "neighbours": 4, "J_meV": 0.23}]}, "ground_state": {"method": "r²SCAN", "program": "dft", "energy_above_hull_meV_per_atom": 44, "magnetic_order": "ferromagnetic", "kind_of_order_is_decided_in_this_method": false}, "notes_on_the_results": {"notes": ["No d or f shell in it has a moment of over 0.25 μB, so the model takes the atoms with the largest moments for its spins. Such moments needn't act as rigid spins, so its temperatures may be far off.", "In this calculation it is a metal.", "All of one atom's couplings add up to: Ni2 +8.42 meV. The model fades them out between 12 and 24 Å, and each sum is of the faded ones, though the chief couplings are given whole.", "In the model this order is stable against every small turn, so no spiral, canting or other order lies lower.", "Moments this small change their size as they turn, which the model leaves out, so the temperatures may be wrong by a factor of two or more. Couplings that oppose this order cancel 39% of those that favour it. The Monte Carlo's figure is sensitive to errors in that share.", "The magnons are from linear spin-wave theory without anisotropy. Their stiffness is the geometric mean of three principal values that run from 190 to 250 meV Å². The higher magnons would be broadened by the electrons' spin flips. The model holds these small moments at a fixed size, so its magnons may be far off.", "The response is on a k-mesh of 1,728 points, with a smearing of 0.1 eV.", "A metal's distant couplings converge slowly. In our test on 142 metals of up to 16 atoms, by the force theorem, a k-mesh 1.5 times as fine, with the couplings faded out by 36 Å, changed the mean-field temperature by a median 1%. It changed those stiffnesses and magnon speeds that we would give as values by a median 3%, and one in ten by over 14%, and it reversed the order's stability against small turns in 9 of the metals.", "The remaining notes are on the crystal's structure and ground state.", "The magnetic order is undecided, since the lowest states are too close to rank with confidence. DFT often gives a metal weak moments that the real one lacks, so this one's may not be real."]}, "run_times": {"this_property": ["r²SCAN single point (6 atoms, 252 k-points, spin-polarised, light settings): 7 s on 4 vCPUs (AMD EPYC).", "r²SCAN single point with exchange couplings (6 atoms, 12×12×12 k-mesh, spin-polarised): 14 min on 8 vCPUs (Intel Xeon).", "UppASD, classical Heisenberg Monte Carlo temperature scan with the model's ground state and spin waves (3 spins and 3,855 couplings per cell, supercells of some thousands of spins): 5.6 min on 4 vCPUs (AMD EPYC).", "Together these used 2.2 vCPU-hours."]}}